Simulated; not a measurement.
{"formula": "ThV2O7·2H2O", "space_group": "P-1", "property": "relaxed structure and formation energy", "method": {"name": "r²SCAN", "program": "our DFT code", "known_error": "On oxides and halides in our tests, it missed measured formation enthalpies by 0.07 eV per atom and volumes by 1% on average. Its competing phases and elements may have used any of our builds. Put on one zero, their energies agreed within 0.13 meV per atom in nine of ten, but about one magnetic run in fifty ended in another state."}, "notes": ["The values with spin–orbit coupling rest on a further run, with no atom moved. All the others leave it out. In our tests on ThN and ThTe, the coupling raised the formation energy by 0.01 eV per atom in our DFT code, but by 0.06 and 0.03 in VASP.", "The hull is built from a list of measured and predicted phases of these elements, in the same method. Most of those were relaxed by a learned potential and then loosely by DFT, which in a few left the potential's cell as it was.", "In our tests the cohesive energies of 22 transition metals missed by 0.4 eV per atom on average, and a compound carries its elements' errors in proportion.", "In our tests the cohesive energies of Th to Cm missed by up to 1 eV per atom.", "The formation energy leaves out zero-point energy, which matters with so much hydrogen.", "A label such as V1 counts that element's sites, in the structure's order.", "The formation energy is relative to fcc Th, bcc V, O₂ molecules and H₂ molecules.", "Our list of phases has no other structure of this formula, so none was compared.", "Thorium has no stable isotope, so this crystal is radioactive.", "In our tests on thirteen oxides of pentavalent V, the gap in r²SCAN was from 13% narrower than the measured one to 30% wider, and more often wider."], "structure": {"cell": {"a": 7.037, "b": 7.413, "c": 7.7, "alpha": 77.89, "beta": 74.78, "gamma": 85.45}, "sites": [["Th", "2i", 0.1451, 0.2551, 0.4153], ["V", "2i", 0.2277, 0.7926, 0.2071], ["V", "2i", 0.2925, 0.8371, 0.756], ["O", "2i", 0.1107, 0.5964, 0.3394], ["O", "2i", 0.1206, 0.9524, 0.3399], ["O", "2i", 0.1561, 0.702, 0.6846], ["O", "2i", 0.1681, 0.8438, 0.9912], ["O", "2i", 0.2013, 0.3169, 0.0656], ["O", "2i", 0.2936, 0.0445, 0.6225], ["O", "2i", 0.3135, 0.3964, 0.5915], ["O", "2i", 0.4664, 0.7733, 0.1785], ["O", "2i", 0.4773, 0.2515, 0.2587], ["H", "2i", 0.0972, 0.2866, 0.0164], ["H", "2i", 0.2694, 0.5141, 0.6314], ["H", "2i", 0.327, 0.284, 0.9854], ["H", "2i", 0.401, 0.3294, 0.6648]], "relaxed_in": "r²SCAN", "before_relaxation": {"source": "a measured one from the Crystallography Open Database", "space_group": "P-1", "cell": {"a": 7.043, "b": 7.37, "c": 7.72, "alpha": 77.85, "beta": 74.83, "gamma": 85.93}, "sites": [["Th", "2i", 0.1417, 0.2557, 0.4154], ["V", "2i", 0.2249, 0.7952, 0.2056], ["V", "2i", 0.2947, 0.8365, 0.7552], ["O", "2i", 0.1084, 0.5958, 0.3397], ["O", "2i", 0.1164, 0.9536, 0.3411], ["O", "2i", 0.1561, 0.7001, 0.685], ["O", "2i", 0.1682, 0.8462, 0.9897], ["O", "2i", 0.2005, 0.3199, 0.0668], ["O", "2i", 0.2983, 0.043, 0.6207], ["O", "2i", 0.313, 0.3944, 0.5918], ["O", "2i", 0.4622, 0.7782, 0.1782], ["O", "2i", 0.4763, 0.2531, 0.2589], ["H", "2i", 0.1164, 0.3356, 0.0016], ["H", "2i", 0.2789, 0.4903, 0.6406], ["H", "2i", 0.3092, 0.2937, 0.9939], ["H", "2i", 0.3964, 0.3358, 0.6481]]}}, "values": {"formation_energy_eV_per_atom": -2.305, "energy_above_hull_meV_per_atom": 0, "cohesive_energy_eV_per_atom": 5.44, "band_gap_eV": 3.56, "gap_is_direct": false, "least_direct_gap_eV": 3.58, "density_g_per_cm3": 4.22, "volume_Å3_per_atom": 11.84, "magnetic_order": "none", "formation_energy_with_spin_orbit_eV_per_atom": -2.305, "band_gap_with_spin_orbit_eV": 3.55, "least_direct_gap_with_spin_orbit_eV": 3.57, "dimensions_of_bonding": 3, "is_polar": false, "nearest_neighbours_Å": {"O–H": 0.97, "V–O": 1.63, "Th–O": 2.33}, "neighbours": {"Th": "9 O at 2.33 to 2.61 Å", "V1 and V2": "4 O at 1.63 to 1.80 Å [VO₄ tetrahedron, angles 100 to 113°]", "O1 and O2": "1 V at 1.72 to 1.73 Å and 2 Th at 2.46 to 2.61 Å", "O3": "1 H at 1.62 Å (bonded to another atom), 1 V at 1.70 Å and 1 Th at 2.42 Å", "O4": "2 V at 1.78 and 1.80 Å (137° apart)", "O5 and O7": "2 H at 0.97 to 0.99 Å (107 to 109° apart) and 1 Th at 2.45 to 2.56 Å", "O6 and O9": "1 V at 1.66 to 1.68 Å and 1 Th at 2.33 to 2.38 Å", "O8": "1 V at 1.63 Å", "H1": "1 O at 0.97 Å, facing 1 O at 2.19 Å (O–H···O 159°)", "H2, H3 and H4": "1 O at 0.98 to 0.99 Å, facing 1 O at 1.62 to 1.75 Å (O–H···O 168 to 173°)"}, "shortest_distances_of_other_pairs_Å": {"V–V": 3.33, "Th–V": 3.34}, "lowest_mixture_of_other_formulas": [{"formula": "ThV2O7", "space_group": "Pnma", "share_of_atoms": 0.625, "formation_energy_eV_per_atom": -3.035, "structure_is_from": "the Materials Project"}, {"formula": "H2O", "space_group": "Cmc2_1", "share_of_atoms": 0.375, "formation_energy_eV_per_atom": -1.045, "structure_is_from": "the Materials Project"}], "energy_above_that_mixture_meV_per_atom": -16}, "measured": ["Measured at an unlisted temperature: a = 7.043 Å, b = 7.370 Å, c = 7.720 Å, α = 77.85°, β = 74.83° and γ = 85.93° (Yagoubi et al., Acta Crystallographica E, 2011; COD 2231869). The relaxed volume is 0.2% larger. In the measured cell, the relaxed fractional coordinates put every atom but H within 0.05 Å of its measured place, and every H within 0.38 Å. A measured place of H is often rough, above all where it was found with X-rays, which hardly see H and put it too near the atom that it is bonded to.", "Measured: volume 11.82 Å³/atom (296 K, diffraction)."], "notes_on_the_results": {"notes": ["DFT reaches this structure both by itself and after a learned potential has taken the relaxation's first steps. No distortion of lower symmetry was looked for, except any that an order of spins or orbitals brings, so the crystal may be unstable against one.", "Through its 9 O, Th shares edges with 2 Th and 1 V, and corners with 5 V. Through its 4 O, V1 shares an edge with 1 Th, and corners with 2 Th and 1 V (V–O–V 137°). Through its 4 O, V2 shares corners with 3 Th and 1 V (V–O–V 137°).", "The relaxed crystal is itself among the listed phases, one from the Materials Project, and the Materials Project or the COD lists a sample in its space group.", "No moments survive from a start with parallel spins.", "The band gap is indirect, from a point near k = (0.3, 0.17, 0.43) to the zone-boundary point k = (0.5, 0, 0.5). At their nearest, the two edges' k-points lie 0.24 Å⁻¹ apart. The least direct gap lies at a point near k = (0.35, 0.11, 0.48). Here k is in the reciprocal axes of the conventional cell."]}, "run_times": {"relaxation_and_ground_state": ["The learned potential PET-OMat, first guess at the structure, which DFT may not use (32 atoms): 23 s on 4 vCPUs (AMD EPYC).", "Our DFT code, r²SCAN single point, 3 runs (32 atoms): from 17 s (36 k-points, spin-polarised) to 17 s (112 k-points) on 16 vCPUs (AMD EPYC), summing to 51 s.", "Our DFT code, r²SCAN single point (32 atoms, 18 k-points): 18 s on 4 vCPUs (AMD EPYC).", "Our DFT code, r²SCAN relaxation, 2 runs (32 atoms): 12 s (18 k-points, 8 steps) and 44 s (36 k-points, 10 steps) on 16 vCPUs (AMD EPYC).", "Our DFT code, r²SCAN single point with band energies, 3 runs (32 atoms, 36 k-points): from 11 s (bands at 40 k-points) to 33 s (bands at 126 k-points) on 16 vCPUs (AMD EPYC), summing to 55 s.", "Our DFT code, r²SCAN+SOC single point with band energies (32 atoms, 18 k-points, bands at 16 k-points): 24 s on 16 vCPUs (AMD EPYC).", "Together these used 52 vCPU-minutes."]}}